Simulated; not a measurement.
{"property": "adsorption energy", "adsorbate": "NF3", "adsorbate_name": "nitrogen trifluoride", "adsorbate_formula": "F3N", "surface": "bare Mo(110)", "series": ["Adsorption of fluorinating gases on bare Mo(110), changing the gas", "Adsorption of the compounds MF3 on bare Mo(110), changing the central atom M", "Adsorption of NF3 on the close-packed faces of bare metals, changing the metal", "Adsorption of NF3 on the metals, nitrides and oxides that meet in selective deposition, changing the surface"], "definition": "The energy of the slab with one adsorbate, less those of the relaxed clean slab and the free adsorbate, so that a negative one means binding. It has no zero-point, thermal or spin–orbit term.", "method": "Plane-wave PAW DFT, with a dipole correction and Gaussian smearing of 0.2 eV, extrapolated to none. r²SCAN+rVV10 relaxed the slabs at a cutoff of 570 eV with a Γ-centred 3×3 mesh. rev-vdW-DF2 and vdW-DF2 each relaxed the lowest structure and its references again, with no search of its own (so a looser form may be lower in it) and with the slab scaled to its own lattice, at 510 eV (570 for vdW-DF2). The free adsorbate is in a box, at Γ with 0.01 eV of smearing. The DFT code's cutoffs are the middle of a smooth edge, and its single points have its search for lower electronic states. The slab's runs have no spin.", "slab": "The slab was cut from the bulk crystal, with 4 atomic layers. The lowest 2 are held at the bulk's places. Its cell has 64 Mo, and one adsorbate on one side, which is 0.89 per nm².", "search": "The learned potential PET-MAD with D3 and another learned potential proposed poses from 208 starts and 48 further moves. DFT took a few steps in 12 trials, and went on to relax 7. The search was for the whole molecule, and didn't look for its reactions, whose products may lie much lower. Starts were put in contact, so a barrier may lie between the gas and a structure here.", "known_errors": "Against 16 measured energies of NH₃ and small organic molecules on Cu, Ag, Au and Pt, r²SCAN+rVV10 failed our check. It missed them by 0.22 eV on average (31% of their mean), always binding too strongly, and changes between like cases by 0.22 eV (42%). The other methods' errors in the energies were 11% in rev-vdW-DF2, 34% in vdW-DF2 and 55% in RPBE (4 cases). None of those adsorbates had F. Against the RPA on its own structures, on Cu, Ru, Mo and TiN, r²SCAN+rVV10 bound molecules more strongly by 0.42 eV on average (44%, in 38 cases), and atoms and radicals by 0.45 eV (12%, in 17). rev-vdW-DF2 did so by 21% and 13%. In 70 random cases, two searches that were at least as thorough as this one differed by over 0.05 eV in five (by up to 1.2 eV, or about 50%), and in a sixth only one of them found a minimum with the molecule whole. So a lower structure is missed in a few per cent or more. In 25 cases, 1.3 to 2 times the area moved the energy by 0.02 eV on average (1%), and 0.19 at most. On ten metallic faces two more held layers moved CO's and O's energies by 0.06 eV on average (2%), and by 0.13 at most.", "adsorption_energy_eV": {"r²SCAN+rVV10": -0.5, "rev-vdW-DF2": null, "vdW-DF2": null}, "why_null": {"rev-vdW-DF2": "It didn't keep this form in that functional. It is split into N (bonded to the surface's Mo) and 3 × F (bonded to the surface's Mo). Within the adsorbate 3 F–N bonds opened.", "vdW-DF2": "It didn't keep this form in that functional. It is split into N (bonded to the surface's Mo) and 3 × F (bonded to the surface's Mo). Within the adsorbate 3 F–N bonds opened."}, "lower_product_from_another_start": {"about": "So in r²SCAN+rVV10 the whole adsorbate is at best metastable. The barrier to this wasn't calculated and may be high, and other products may lie lower.", "binding": "It is split into N (bonded to the surface's Mo) and 3 × F (bonded to the surface's Mo). Within the adsorbate 3 F–N bonds opened.", "energy_from_the_same_zero_eV": {"r²SCAN+rVV10": -12.87, "rev-vdW-DF2": -11.91, "vdW-DF2": -12.18}}, "log10_of_the_desorption_rate_per_s": {"about": "Only an estimate, which takes the binding energy for the barrier. Its prefactor of 1e16 per second is assumed, and could be off by two or three powers of ten. Each 0.1 eV of error in the energy is about another, and r²SCAN+rVV10 mostly binds too strongly, so the true rate is probably higher. A reaction may come first.", "150 °C": {"r²SCAN+rVV10": 10}, "300 °C": {"r²SCAN+rVV10": 12}}, "in_r²SCAN+rVV10": {"geometry": {"about": "A bond here is a distance within 0.4 Å of the sum of two covalent radii, or 0.3 Å with H.", "binding": "Its N is bonded to 1 Mo of the surface.", "bonds_to_the_surface": {"adsorbate N (which had bonds to 3 F) to surface Mo": {"ang": [2.29], "bond_index_ICOBI": [0.31]}}, "height_of_its_lowest_N_over_the_outermost_Mo_ang": 2.36, "its_most_changed_bonds_free_and_adsorbed_ang": {"F–N": [[1.381, 1.407], [1.381, 1.394], [1.381, 1.392]]}, "angles_free_and_adsorbed_deg": {"at its bonded N": [[101.6, 101.6, 101.6], [100.4, 100.5, 100.8]]}, "largest_move_in_the_slab_but_for_H_ang": {"Mo": 0.08}, "shortest_distance_to_its_periodic_images_ang": 8.76}, "parts_of_the_energy_eV": {"straining_the_slab": 0.05, "straining_the_adsorbate": 0.02, "joining_the_two_in_those_shapes": -0.57}, "rVV10's_term_within_the_whole_eV": -0.24, "bader_charges_e": {"net_on_the_adsorbate's_atoms": -0.2, "at_its_closest_bonds_before_and_after": {"adsorbate N (which had bonds to 3 F)": [0.88, 0.68], "surface Mo": [-0.07, 0.09]}}, "dipole_of_the_free_adsorbate_debye": 0.22, "work_function_clean_and_covered_eV": [4.74, 4.58], "d_band_centre_of_the_clean_site_from_the_fermi_level_eV": {"Mo": -0.22}, "vibrations": {"about": "Harmonic and unscaled. The slab is fixed. Modes against the surface are rough, and those under 100 cm⁻¹ aren't listed.", "free_per_cm": [1048, 856, 853, 647, 484, 484], "adsorbed_per_cm": [764, 664, 638, 615, 466, 461, 189, 177, 111], "change_of_zero_point_energy_on_adsorption_eV": -0.01}, "other_relaxed_structures": [{"binding": "No atom of it is within bonding distance of the surface, and it has no ordinary hydrogen bond.", "energy_from_the_same_zero_eV": -0.21}], "structure": {"about": "In Å, from the slab's nearest atom, with z along the outward normal.", "cell_ang": [[10.891, 0.0, 0.0], [-3.63, 10.268, 0.0], [0.0, 0.0, 24.0]], "adsorbate": ["N -0.15 0.04 2.29", "F 0.16 1.23 2.94", "F -1.41 -0.24 2.84", "F 0.64 -0.86 2.99"], "nearest_atoms_of_the_slab": ["Mo 0.00 0.00 0.00", "Mo -2.75 0.01 -0.09", "Mo -0.92 2.59 -0.09", "Mo 0.91 -2.58 -0.08", "Mo 1.81 2.58 -0.08", "Mo 2.73 0.01 -0.09", "Mo -1.83 -2.57 -0.09", "Mo 3.62 -2.56 -0.08", "Mo -3.64 2.58 -0.08", "Mo -0.92 -1.28 -2.21"]}}, "orbital_levels_from_the_vacuum_eV": {"about": "An empty level within 1.2 eV of the vacuum is left out.", "r²SCAN+rVV10": {"free_adsorbate": {"highest_filled": -9.03}}}, "runs_below": "They are those on the slab with its adsorbate, and any that ran out of memory. The references' had like inputs, and are left out with their warnings. The first steps were stopped after six on purpose, which the DFT code can call a failure.", "run_times": ["relaxations with a learned potential, and not DFT (68 atoms): 27 s on one shared H100.", "search for poses with the learned potential PET-MAD-S 1.6.0 and D3 (68 atoms): 462 s on 16 vCPUs (Intel Xeon).", "r²SCAN+rVV10 first steps from several poses in the DFT code, 4 runs (68 atoms): 736 to 1,914 s each on 8 vCPUs (AMD EPYC, Intel Xeon).", "r²SCAN+rVV10 relaxation, 4 runs (68 atoms): 212 to 623 s each on 8 vCPUs (AMD EPYC, Intel Xeon).", "r²SCAN+rVV10 forces at displaced structures, for vibrations, in the DFT code (68 atoms): 2,145 s on 8 vCPUs (AMD EPYC).", "run in the DFT code that needed more memory: 450 s on 8 vCPUs (AMD EPYC).", "r²SCAN+rVV10 single point (68 atoms): 367 s on 16 vCPUs (AMD EPYC).", "r²SCAN+rVV10 single point, 3 runs (68 atoms): 395 to 453 s each on 8 vCPUs (AMD EPYC).", "rev-vdW-DF2 relaxation, 2 runs (68 atoms): 429 to 1,688 s each on 8 vCPUs (Intel Xeon).", "rev-vdW-DF2 single point, 2 runs (68 atoms): 114 to 118 s each on 8 vCPUs (AMD EPYC).", "vdW-DF2 relaxation, 2 runs (68 atoms): 729 to 2,177 s each on 8 vCPUs (Intel Xeon).", "vdW-DF2 single point, 2 runs (68 atoms): 110 to 126 s each on 8 vCPUs (AMD EPYC)."]}